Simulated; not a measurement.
{"series": "Fluorite oxides with 4 Ce on cation sites, in a cell of 32 formula units, as a (001) film at -2% strain", "what_changes": "the host", "about": "These values are gathered from the members' own records, and the series may have further members that aren't given here. A pair of members is compared in the methods that have both. The methods disagree on it if two put it in opposite orders, each by more than any stated margin, and it's otherwise too close to tell if one is within that margin. Signs are counted likewise. A percentage is null where the mean size is within the margin. Agreement between methods doesn't show that they're right.", "quantities": [{"quantity": "the monoclinic (P2₁/c) phase's energy over that of the polar phase in the film's named orientation, in meV per formula unit", "methods_and_checks": ["DFT, from structures that the learned potential PET-MAD proposed. Each semilocal functional has its own relaxations, and any other method is a single point on those of r²SCAN+rVV10. A film is a bulk cell, strained from its own composition's stress-free polar phase. This phase takes its lowest orientation on that plane in r²SCAN+rVV10, while the polar one that it's set against isn't turned. The other methods mostly keep that orientation, which needn't be their lowest. The nearest checks against measurements follow, for r²SCAN+rVV10. The tetragonal phase's energy over the monoclinic's at 0 K, against the heats of that change in hot HfO2 and ZrO2: 28% too high on 2 values (mark 30%); the change is 98% off. This missed our marks. Whether the dopants with which one lab found a high remanent polarisation (Y, La, Sr, Ba, Nd, Sm and Er) favour polar over monoclinic HfO2, at 6.25%, more than those with a low one (Al, Ga, In, Mg, Co and Ni): 42 of 42 pairs go the right way. This met our marks. The order within either group wasn't tested. Which way HfO2's phases move with more Y, Sr, Ba, Mg or Ce, against experiment: 5 of 6 go the right way. This met our marks. The wrong one is Mg's."], "members": [{"member": "Hf0.5Zr0.5O2", "note": "Its own record lists a doubt. The cell that is listed as the monoclinic phase is strongly distorted, and lies 41% of the way to the tetragonal phase.", "r²SCAN": -18.4, "PBEsol": -15.6, "LDA": -3.5, "HSE06": -32.1}, {"member": "HfO2", "note": "Its own record lists a doubt. The cell that is listed as the monoclinic phase is strongly distorted, and lies 38% of the way to the tetragonal phase.", "r²SCAN": -19.8, "PBEsol": -16.1, "HSE06": -34.0}, {"member": "ZrO2", "note": "Its own record lists a doubt. The cell that is listed as the monoclinic phase is strongly distorted, and lies 44% of the way to the tetragonal phase.", "r²SCAN": -17.5, "PBEsol": -16.3, "LDA": -4.9, "HSE06": -30.4}]}, {"quantity": "the tetragonal (P4₂/nmc) phase's energy over that of the polar phase in the film's named orientation, in meV per formula unit", "methods_and_checks": ["DFT, from structures that the learned potential PET-MAD proposed. Each semilocal functional has its own relaxations, and any other method is a single point on those of r²SCAN+rVV10. A film is a bulk cell, strained from its own composition's stress-free polar phase. This phase takes its lowest orientation on that plane in r²SCAN+rVV10, while the polar one that it's set against isn't turned. The other methods mostly keep that orientation, which needn't be their lowest. The nearest checks against measurements follow, for r²SCAN+rVV10. The tetragonal phase's energy over the monoclinic's at 0 K, against the heats of that change in hot HfO2 and ZrO2: 28% too high on 2 values (mark 30%); the change is 98% off. This missed our marks. Whether the dopants with which one lab found a high remanent polarisation (Y, La, Sr, Ba, Nd, Sm and Er) favour polar over monoclinic HfO2, at 6.25%, more than those with a low one (Al, Ga, In, Mg, Co and Ni): 42 of 42 pairs go the right way. This met our marks. The order within either group wasn't tested. Which way HfO2's phases move with more Y, Sr, Ba, Mg or Ce, against experiment: 5 of 6 go the right way. This met our marks. The wrong one is Mg's."], "members": [{"member": "Hf0.5Zr0.5O2", "note": "Its own record lists a doubt. Of the Hf and Zr that could have eight bonds in the tetragonal cell, fewer keep them in r²SCAN (21%) than in r²SCAN+rVV10 (100%). So that cell has distorted there, and part of the difference between the functionals is one of structure.", "r²SCAN+rVV10": 16.3, "PBEsol": 10.6, "LDA": -6.6, "HSE06": 16.9}, {"member": "HfO2", "note": "Its own record lists a doubt. The cell that is listed as tetragonal is so only on average. It has distorted with the cell's own period, and only 36% of the Hf and Zr that could have eight bonds keep them. An undistorted tetragonal phase would lie higher.", "r²SCAN+rVV10": 40.0, "r²SCAN": 37.1, "PBEsol": 32.4, "LDA": 26.7, "HSE06": 30.4}, {"member": "ZrO2", "r²SCAN+rVV10": -8.4, "r²SCAN": -1.6, "PBEsol": -12.0, "LDA": -34.0, "HSE06": 1.3}]}, {"quantity": "the best-oriented polar phase's energy over that of the polar phase in the film's named orientation, in meV per formula unit", "methods_and_checks": ["DFT, from structures that the learned potential PET-MAD proposed. Each semilocal functional has its own relaxations, and any other method is a single point on those of r²SCAN+rVV10. A film is a bulk cell, strained from its own composition's stress-free polar phase. This phase takes its lowest orientation on that plane in r²SCAN+rVV10, while the polar one that it's set against isn't turned. The other methods mostly keep that orientation, which needn't be their lowest. The nearest checks against measurements follow, for r²SCAN+rVV10. The tetragonal phase's energy over the monoclinic's at 0 K, against the heats of that change in hot HfO2 and ZrO2: 28% too high on 2 values (mark 30%); the change is 98% off. This missed our marks. Whether the dopants with which one lab found a high remanent polarisation (Y, La, Sr, Ba, Nd, Sm and Er) favour polar over monoclinic HfO2, at 6.25%, more than those with a low one (Al, Ga, In, Mg, Co and Ni): 42 of 42 pairs go the right way. This met our marks. The order within either group wasn't tested. Which way HfO2's phases move with more Y, Sr, Ba, Mg or Ce, against experiment: 5 of 6 go the right way. This met our marks. The wrong one is Mg's."], "members": [{"member": "Hf0.5Zr0.5O2", "r²SCAN+rVV10": -24.1, "r²SCAN": -23.0, "PBEsol": -23.1, "LDA": -24.4, "HSE06": -26.0}, {"member": "HfO2", "r²SCAN+rVV10": -24.6, "r²SCAN": -23.6, "PBEsol": -23.7, "LDA": -24.9, "HSE06": -31.6}, {"member": "ZrO2", "r²SCAN+rVV10": -23.9, "r²SCAN": -22.7, "PBEsol": -23.0, "LDA": -24.5, "HSE06": -20.5}], "agreement": {"margin": 2.0, "all methods": {"on_each_member's_sign": {"agree": 3, "disagree": 0}, "on_each_pair's_order": {"agree": 0, "disagree": 0, "too_close_to_tell": 3}}, "r²SCAN against r²SCAN+rVV10": {"on_each_member's_sign": {"agree": 3, "disagree": 0}, "on_each_pair's_order": {"agree": 0, "disagree": 0, "too_close_to_tell": 3}, "mean_difference": 1.1, "mean_absolute_difference_as_percent_of_the_mean_size": 4.5, "mean_absolute_difference_in_changes_between_members_as_percent_of_their_mean_size": null}, "PBEsol against r²SCAN+rVV10": {"on_each_member's_sign": {"agree": 3, "disagree": 0}, "on_each_pair's_order": {"agree": 0, "disagree": 0, "too_close_to_tell": 3}, "mean_difference": 0.933, "mean_absolute_difference_in_changes_between_members_as_percent_of_their_mean_size": null}, "LDA against r²SCAN+rVV10": {"on_each_member's_sign": {"agree": 3, "disagree": 0}, "on_each_pair's_order": {"agree": 0, "disagree": 0, "too_close_to_tell": 3}, "mean_difference": -0.4, "mean_absolute_difference_as_percent_of_the_mean_size": 1.7, "mean_absolute_difference_in_changes_between_members_as_percent_of_their_mean_size": null}, "HSE06 against r²SCAN+rVV10": {"on_each_member's_sign": {"agree": 3, "disagree": 0}, "on_each_pair's_order": {"agree": 0, "disagree": 0, "too_close_to_tell": 3}, "mean_difference": -1.83, "mean_absolute_difference_as_percent_of_the_mean_size": 16.9, "mean_absolute_difference_in_changes_between_members_as_percent_of_their_mean_size": null}}}, {"quantity": "the polar phase's gap, in eV", "methods_and_checks": ["DFT, from structures that the learned potential PET-MAD proposed. Each semilocal functional has its own relaxations, and any other method is a single point on those of r²SCAN+rVV10. A film is a bulk cell, strained from its own composition's stress-free polar phase. The gap counts a defect's level. The nearest checks against measurements follow. The HSE06 gap, against a film of Hf0.5Zr0.5O2: 6% too high on 1 value (mark 10%). This met our marks."], "members": [{"member": "Hf0.5Zr0.5O2", "r²SCAN+rVV10": 2.4, "r²SCAN": 2.35, "PBEsol": 2.11, "LDA": 2.16, "HSE06": 4.0}, {"member": "HfO2", "r²SCAN+rVV10": 2.4, "r²SCAN": 2.36, "PBEsol": 2.11, "LDA": 2.16, "HSE06": 4.02}, {"member": "ZrO2", "r²SCAN+rVV10": 2.39, "r²SCAN": 2.35, "PBEsol": 2.1, "LDA": 2.16, "HSE06": 3.99}], "agreement": {"margin": 0.03, "all methods": {"on_each_member's_sign": {"agree": 3, "disagree": 0}, "on_each_pair's_order": {"agree": 0, "disagree": 0, "too_close_to_tell": 3}}, "r²SCAN against r²SCAN+rVV10": {"on_each_member's_sign": {"agree": 3, "disagree": 0}, "on_each_pair's_order": {"agree": 0, "disagree": 0, "too_close_to_tell": 3}, "mean_difference": -0.0433, "mean_absolute_difference_as_percent_of_the_mean_size": 1.8, "mean_absolute_difference_in_changes_between_members_as_percent_of_their_mean_size": null}, "PBEsol against r²SCAN+rVV10": {"on_each_member's_sign": {"agree": 3, "disagree": 0}, "on_each_pair's_order": {"agree": 0, "disagree": 0, "too_close_to_tell": 3}, "mean_difference": -0.29, "mean_absolute_difference_as_percent_of_the_mean_size": 12.1, "mean_absolute_difference_in_changes_between_members_as_percent_of_their_mean_size": null}, "LDA against r²SCAN+rVV10": {"on_each_member's_sign": {"agree": 3, "disagree": 0}, "on_each_pair's_order": {"agree": 0, "disagree": 0, "too_close_to_tell": 3}, "mean_difference": -0.237, "mean_absolute_difference_as_percent_of_the_mean_size": 9.9, "mean_absolute_difference_in_changes_between_members_as_percent_of_their_mean_size": null}, "HSE06 against r²SCAN+rVV10": {"on_each_member's_sign": {"agree": 3, "disagree": 0}, "on_each_pair's_order": {"agree": 0, "disagree": 0, "too_close_to_tell": 3}, "mean_difference": 1.61, "mean_absolute_difference_as_percent_of_the_mean_size": 67.0, "mean_absolute_difference_in_changes_between_members_as_percent_of_their_mean_size": null}}}, {"quantity": "the barrier to uniform reversal by the tetragonal structure, in meV per formula unit", "methods_and_checks": ["DFT, from structures that the learned potential PET-MAD proposed. Each semilocal functional has its own relaxations, and any other method is a single point on those of r²SCAN+rVV10. A film is a bulk cell, strained from its own composition's stress-free polar phase. A barrier is its top over the starting state, so it leaves out the larger climb from any lower structure on the way. Barriers have no measured values. The nearest checks against measurements follow, for r²SCAN+rVV10. The steepest slope of a uniform reversal's energy against its polarisation, on the route where it's least, against the coercive fields along c of (111) HfO2 films with Ce, Y or Zr: 7.7 times as large on 5 values (mark 50%). This missed our marks. Films switch by nuclei and moving walls."], "members": [{"member": "Hf0.5Zr0.5O2", "r²SCAN+rVV10": 40.6, "r²SCAN": 41.1, "PBEsol": 34.4, "LDA": 42.2, "HSE06": 37.1}, {"member": "HfO2", "r²SCAN+rVV10": 61.3, "r²SCAN": 62.7, "PBEsol": 52.1, "LDA": 46.4, "HSE06": 53.8}, {"member": "ZrO2", "r²SCAN+rVV10": 25.6, "r²SCAN": 25.7, "PBEsol": 21.4, "LDA": 16.1, "HSE06": 22.9}], "agreement": {"margin": 2.0, "all methods": {"on_each_member's_sign": {"agree": 3, "disagree": 0}, "on_each_pair's_order": {"agree": 3, "disagree": 0}}, "r²SCAN against r²SCAN+rVV10": {"on_each_member's_sign": {"agree": 3, "disagree": 0}, "on_each_pair's_order": {"agree": 3, "disagree": 0}, "mean_difference": 0.667, "mean_absolute_difference_as_percent_of_the_mean_size": 1.6, "mean_absolute_difference_in_changes_between_members_as_percent_of_their_mean_size": 3.6}, "PBEsol against r²SCAN+rVV10": {"on_each_member's_sign": {"agree": 3, "disagree": 0}, "on_each_pair's_order": {"agree": 3, "disagree": 0}, "mean_difference": -6.53, "mean_absolute_difference_as_percent_of_the_mean_size": 15.4, "mean_absolute_difference_in_changes_between_members_as_percent_of_their_mean_size": 14.0}, "LDA against r²SCAN+rVV10": {"on_each_member's_sign": {"agree": 3, "disagree": 0}, "on_each_pair's_order": {"agree": 3, "disagree": 0}, "mean_difference": -7.6, "mean_absolute_difference_as_percent_of_the_mean_size": 20.4, "mean_absolute_difference_in_changes_between_members_as_percent_of_their_mean_size": 46.2}, "HSE06 against r²SCAN+rVV10": {"on_each_member's_sign": {"agree": 3, "disagree": 0}, "on_each_pair's_order": {"agree": 3, "disagree": 0}, "mean_difference": -4.57, "mean_absolute_difference_as_percent_of_the_mean_size": 10.7, "mean_absolute_difference_in_changes_between_members_as_percent_of_their_mean_size": 13.4}}}, {"quantity": "the barrier to uniform reversal across the cation planes, in meV per formula unit", "methods_and_checks": ["DFT, from structures that the learned potential PET-MAD proposed. Each semilocal functional has its own relaxations, and any other method is a single point on those of r²SCAN+rVV10. A film is a bulk cell, strained from its own composition's stress-free polar phase. A barrier is its top over the starting state, so it leaves out the larger climb from any lower structure on the way. Barriers have no measured values. The nearest checks against measurements follow, for r²SCAN+rVV10. The steepest slope of a uniform reversal's energy against its polarisation, on the route where it's least, against the coercive fields along c of (111) HfO2 films with Ce, Y or Zr: 7.7 times as large on 5 values (mark 50%). This missed our marks. Films switch by nuclei and moving walls."], "members": [{"member": "Hf0.5Zr0.5O2", "note": "Its own record lists a doubt. In PBEsol the band across the cation planes settled on another way than in r²SCAN+rVV10, so its top (134.4 meV per formula unit) isn't counted as this route's barrier. In LDA the band across the cation planes settled on another way than in r²SCAN+rVV10, so its top (136.0 meV per formula unit) isn't counted as this route's barrier.", "r²SCAN+rVV10": 131.7, "r²SCAN": 142.5, "HSE06": 156.9}, {"member": "HfO2", "note": "Its own record lists a doubt. In PBEsol the band across the cation planes settled on another way than in r²SCAN+rVV10, so its top (147.4 meV per formula unit) isn't counted as this route's barrier. In LDA the band across the cation planes settled on another way than in r²SCAN+rVV10, so its top (148.0 meV per formula unit) isn't counted as this route's barrier.", "r²SCAN+rVV10": 147.0, "r²SCAN": 158.1, "HSE06": 167.6}, {"member": "ZrO2", "note": "Its own record lists a doubt. In LDA the band across the cation planes settled on another way than in r²SCAN+rVV10, so its top (125.3 meV per formula unit) isn't counted as this route's barrier.", "r²SCAN+rVV10": 118.6, "r²SCAN": 129.3, "PBEsol": 122.8, "HSE06": 147.2}], "agreement": {"margin": 2.0, "all methods": {"on_each_member's_sign": {"agree": 3, "disagree": 0}, "on_each_pair's_order": {"agree": 3, "disagree": 0}}, "r²SCAN against r²SCAN+rVV10": {"on_each_member's_sign": {"agree": 3, "disagree": 0}, "on_each_pair's_order": {"agree": 3, "disagree": 0}, "mean_difference": 10.9, "mean_absolute_difference_as_percent_of_the_mean_size": 8.2, "mean_absolute_difference_in_changes_between_members_as_percent_of_their_mean_size": 1.4}, "HSE06 against r²SCAN+rVV10": {"on_each_member's_sign": {"agree": 3, "disagree": 0}, "on_each_pair's_order": {"agree": 3, "disagree": 0}, "mean_difference": 24.8, "mean_absolute_difference_as_percent_of_the_mean_size": 18.7, "mean_absolute_difference_in_changes_between_members_as_percent_of_their_mean_size": 28.2}}}, {"quantity": "the barrier on the lowest free path found, in meV per formula unit", "methods_and_checks": ["DFT, from structures that the learned potential PET-MAD proposed. Each semilocal functional has its own relaxations, and any other method is a single point on those of r²SCAN+rVV10. A film is a bulk cell, strained from its own composition's stress-free polar phase. A barrier is its top over the starting state, so it leaves out the larger climb from any lower structure on the way. On a free path the rows of atoms needn't reverse in step, so its barrier depends on the cell's size. The main method is r²SCAN+rVV10. The other methods have only the saddle that is highest in the main one. Barriers have no measured values. The nearest checks against measurements follow, for r²SCAN+rVV10. The steepest slope of a uniform reversal's energy against its polarisation, on the route where it's least, against the coercive fields along c of (111) HfO2 films with Ce, Y or Zr: 7.7 times as large on 5 values (mark 50%). This missed our marks. Films switch by nuclei and moving walls."], "members": [{"member": "Hf0.5Zr0.5O2", "r²SCAN+rVV10": 33.2, "r²SCAN": 35.5, "PBEsol": 27.0, "LDA": 18.5, "HSE06": 31.8}, {"member": "HfO2", "r²SCAN+rVV10": 43.5, "r²SCAN": 43.0, "PBEsol": 40.8, "LDA": 45.3, "HSE06": 45.1}, {"member": "ZrO2", "r²SCAN+rVV10": 19.4, "r²SCAN": 20.6, "PBEsol": 15.1, "LDA": 8.2, "HSE06": 18.3}], "agreement": {"margin": 2.0, "all methods": {"on_each_member's_sign": {"agree": 3, "disagree": 0}, "on_each_pair's_order": {"agree": 3, "disagree": 0}}, "r²SCAN against r²SCAN+rVV10": {"on_each_member's_sign": {"agree": 3, "disagree": 0}, "on_each_pair's_order": {"agree": 3, "disagree": 0}, "mean_difference": 1.0, "mean_absolute_difference_as_percent_of_the_mean_size": 4.2, "mean_absolute_difference_in_changes_between_members_as_percent_of_their_mean_size": 11.6}, "PBEsol against r²SCAN+rVV10": {"on_each_member's_sign": {"agree": 3, "disagree": 0}, "on_each_pair's_order": {"agree": 3, "disagree": 0}, "mean_difference": -4.4, "mean_absolute_difference_as_percent_of_the_mean_size": 13.7, "mean_absolute_difference_in_changes_between_members_as_percent_of_their_mean_size": 14.5}, "LDA against r²SCAN+rVV10": {"on_each_member's_sign": {"agree": 3, "disagree": 0}, "on_each_pair's_order": {"agree": 3, "disagree": 0}, "mean_difference": -8.03, "mean_absolute_difference_as_percent_of_the_mean_size": 28.8, "mean_absolute_difference_in_changes_between_members_as_percent_of_their_mean_size": 68.5}, "HSE06 against r²SCAN+rVV10": {"on_each_member's_sign": {"agree": 3, "disagree": 0}, "on_each_pair's_order": {"agree": 3, "disagree": 0}, "mean_difference": -0.3, "mean_absolute_difference_as_percent_of_the_mean_size": 4.3, "mean_absolute_difference_in_changes_between_members_as_percent_of_their_mean_size": 12.4}}}, {"quantity": "the polarisation that reverses by the tetragonal structure, in μC/cm²", "methods_and_checks": ["DFT, from structures that the learned potential PET-MAD proposed. Each semilocal functional has its own relaxations, and any other method is a single point on those of r²SCAN+rVV10. A film is a bulk cell, strained from its own composition's stress-free polar phase. The nearest checks against measurements follow, for r²SCAN+rVV10. The polarisation by the tetragonal route, against spontaneous ones inferred from Y-doped HfO2 films: 12% off on 3 values (mark 20%). This met our marks. That polarisation, against √3 times the remanent one of (111) HfO2 films with Ce, Y or Zr: 2.1 times as large on 5 values (mark 20%); the changes are 46% off; 2 of 2 go the right way. This missed our marks. A remanent value counts only the part of a film that is polar and switches."], "members": [{"member": "Hf0.5Zr0.5O2", "r²SCAN+rVV10": 53.6, "r²SCAN": 52.2, "PBEsol": 53.3, "LDA": 53.8}, {"member": "HfO2", "r²SCAN+rVV10": 54.0, "r²SCAN": 52.6, "PBEsol": 53.7, "LDA": 54.9}, {"member": "ZrO2", "r²SCAN+rVV10": 53.2, "r²SCAN": 51.9, "PBEsol": 53.0, "LDA": 52.7}], "agreement": {"margin": 0.3, "all methods": {"on_each_member's_sign": {"agree": 3, "disagree": 0}, "on_each_pair's_order": {"agree": 2, "disagree": 0, "too_close_to_tell": 1}}, "r²SCAN against r²SCAN+rVV10": {"on_each_member's_sign": {"agree": 3, "disagree": 0}, "on_each_pair's_order": {"agree": 2, "disagree": 0, "too_close_to_tell": 1}, "mean_difference": -1.37, "mean_absolute_difference_as_percent_of_the_mean_size": 2.5, "mean_absolute_difference_in_changes_between_members_as_percent_of_their_mean_size": 12.5}, "PBEsol against r²SCAN+rVV10": {"on_each_member's_sign": {"agree": 3, "disagree": 0}, "on_each_pair's_order": {"agree": 2, "disagree": 0, "too_close_to_tell": 1}, "mean_difference": -0.267, "mean_absolute_difference_as_percent_of_the_mean_size": 0.5, "mean_absolute_difference_in_changes_between_members_as_percent_of_their_mean_size": 12.5}, "LDA against r²SCAN+rVV10": {"on_each_member's_sign": {"agree": 3, "disagree": 0}, "on_each_pair's_order": {"agree": 3, "disagree": 0}, "mean_difference": 0.2, "mean_absolute_difference_as_percent_of_the_mean_size": 1.0, "mean_absolute_difference_in_changes_between_members_as_percent_of_their_mean_size": 175.0}}}, {"quantity": "the polarisation that reverses across the cation planes, in μC/cm²", "methods_and_checks": ["DFT, from structures that the learned potential PET-MAD proposed. Each semilocal functional has its own relaxations, and any other method is a single point on those of r²SCAN+rVV10. A film is a bulk cell, strained from its own composition's stress-free polar phase. The nearest checks against measurements follow, for r²SCAN+rVV10. The polarisation by the tetragonal route, against spontaneous ones inferred from Y-doped HfO2 films: 12% off on 3 values (mark 20%). This met our marks. That polarisation, against √3 times the remanent one of (111) HfO2 films with Ce, Y or Zr: 2.1 times as large on 5 values (mark 20%); the changes are 46% off; 2 of 2 go the right way. This missed our marks. A remanent value counts only the part of a film that is polar and switches."], "members": [{"member": "Hf0.5Zr0.5O2", "r²SCAN+rVV10": 70.6, "r²SCAN": 71.3, "PBEsol": 71.2, "LDA": 72.7}, {"member": "HfO2", "r²SCAN+rVV10": 71.1, "r²SCAN": 71.8, "PBEsol": 71.5, "LDA": 72.5}, {"member": "ZrO2", "r²SCAN+rVV10": 70.2, "r²SCAN": 70.8, "PBEsol": 71.0, "LDA": 73.1}], "agreement": {"margin": 0.3, "all methods": {"on_each_member's_sign": {"agree": 3, "disagree": 0}, "on_each_pair's_order": {"agree": 0, "disagree": 2, "too_close_to_tell": 1}}, "r²SCAN against r²SCAN+rVV10": {"on_each_member's_sign": {"agree": 3, "disagree": 0}, "on_each_pair's_order": {"agree": 3, "disagree": 0}, "mean_difference": 0.667, "mean_absolute_difference_as_percent_of_the_mean_size": 0.9, "mean_absolute_difference_in_changes_between_members_as_percent_of_their_mean_size": 11.1}, "PBEsol against r²SCAN+rVV10": {"on_each_member's_sign": {"agree": 3, "disagree": 0}, "on_each_pair's_order": {"agree": 1, "disagree": 0, "too_close_to_tell": 2}, "mean_difference": 0.6, "mean_absolute_difference_as_percent_of_the_mean_size": 0.8, "mean_absolute_difference_in_changes_between_members_as_percent_of_their_mean_size": 44.4}, "LDA against r²SCAN+rVV10": {"on_each_member's_sign": {"agree": 3, "disagree": 0}, "on_each_pair's_order": {"agree": 0, "disagree": 2, "too_close_to_tell": 1}, "mean_difference": 2.13, "mean_absolute_difference_as_percent_of_the_mean_size": 3.0, "mean_absolute_difference_in_changes_between_members_as_percent_of_their_mean_size": 166.7}}}]}